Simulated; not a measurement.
{"formula": "HfTiNi2Cu2Al2", "space_group": "P-4m2", "property": "orbital make-up of the electronic states", "method": {"name": "r²SCAN, with Löwdin's projections of the states", "program": "our DFT code", "known_error": "In our tests on 61 crystals, our DFT code and VASP agreed within 0.05 eV on a centre and 1 point on a share nine times in ten, but another choice of orbitals often changes a share by 10 to 60% of itself, and typically moves a centre by 0.1 eV, or by 0.3 for an early metal's d and 0.7 for a metal's p."}, "notes": ["Our DFT code projects the states on free atoms' orbitals, made orthogonal by Löwdin's method, and our own script averages over energy, so counts and shares are approximate.", "A shell's centre is the mean energy of the middle 80% of its filled states, over all its element's atoms, and its marks are the means around their 10% and 90% points. Its count includes its share of the bonds, so a formally empty shell has one too.", "Energies are from the Fermi level, and states are counted down to −12 eV, or −17 for Hf 5d, Ti 3d and Al 3p. A shell may have gaps between its marks, so its centre is a mean and needn't be a level. Weight in a distant band can pull a mark far out, and the centre too.", "Densities of states are of both spins, and are converged to about 5%, except beside narrow peaks and in dips. Those at the Fermi level are averaged over about 0.1 eV, so beside a steep edge they take in its tail.", "The rest of the states lies in shells that aren't named, such as most elements' outer s, or in no orbital, as between the atoms. Most metals' empty p shells aren't projected on, so their neighbours' counts and shares take in part of that weight.", "These states are calculated without spin–orbit coupling, which would split Hf 5d."], "values": {"filled_shells": {"Hf 5d": {"electrons_per_atom": 3.4, "centre_eV": -2.86, "lower_mark_eV": -5.8, "upper_mark_eV": -0.4}, "Ti 3d": {"electrons_per_atom": 3.0, "centre_eV": -2.16, "lower_mark_eV": -4.9, "upper_mark_eV": -0.3}, "Ni 3d": {"electrons_per_atom": 8.8, "centre_eV": -2.15, "lower_mark_eV": -3.4, "upper_mark_eV": -1.0}, "Cu 3d": {"electrons_per_atom": 9.7, "centre_eV": -3.73, "lower_mark_eV": -4.5, "upper_mark_eV": -2.3}, "Al 3p": {"electrons_per_atom": 2.7, "centre_eV": -3.35, "lower_mark_eV": -6.2, "upper_mark_eV": -0.7}}, "states_at_the_fermi_level_per_eV_per_atom": 0.44, "mean_states_per_eV_per_atom_in_ranges_from_the_fermi_level": {"−1.5 to 0 eV": 0.67, "−0.3 to 0 eV": 0.61, "0 to 0.3 eV": 0.29, "0 to 1.5 eV": 0.42}, "shares_at_the_fermi_level_percent": {"Ni 3d": 26, "Ti 3d": 23, "Hf 5d": 20, "Al 3p": 14, "Cu 3d": 9, "the rest": 8}, "states_at_the_fermi_level_per_eV_per_atom_of_its_element": {"Hf 5d": 0.7, "Ti 3d": 0.81, "Ni 3d": 0.45, "Cu 3d": 0.15, "Al 3p": 0.25}}, "structure": {"cell": {"a": 4.239, "c": 6.028}, "sites": [["Hf", "1a", 0, 0, 0], ["Ti", "1c", 0.5, 0.5, 0.5], ["Ni", "2g", 0, 0.5, 0.2627], ["Cu", "2g", 0, 0.5, 0.7347], ["Al", "1b", 0.5, 0.5, 0], ["Al", "1d", 0, 0, 0.5]], "relaxed_in": "r²SCAN", "starting_structure": "a calculated one from the Open Quantum Materials Database"}, "ground_state": {"method": "r²SCAN", "program": "our DFT code", "energy_above_hull_meV_per_atom": 9, "magnetic_order": "none"}, "notes_on_the_results": {"notes": ["Within 1.5 eV of the Fermi level the density of states, per eV and atom and averaged over about 0.1 eV, is highest (1.11) at the upper end of that range. Within 1.5 eV of the Fermi level it is lowest (0.21) at +0.35 eV."]}, "run_times": {"this_property": ["Our DFT code, r²SCAN single point with density of states (8 atoms, 486 k-points, 2,816-point k-mesh for the density of states): 24 s on 16 vCPUs (AMD EPYC)."]}}